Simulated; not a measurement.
{"formula": "Fe7SnN2", "space_group": "P4/mmm", "property": "Mössbauer parameters", "of": {"nucleus": "119Sn"}, "method": {"name": "r²SCAN", "program": "dft", "known_error": "In our tests its isomer shifts missed 27 measured ones by 0.12 mm/s on average, and its splittings were typically a quarter off, and too large for tin(II)."}, "notes": ["The parameters are for atoms at rest. Velocities are for the γ ray of 23.87 keV. The splitting has the sign of eQVzz, for the excited level's tabulated quadrupole moment Q of −132 mb (Stone, IAEA, INDC(NDS)-0833, 2021).", "The hyperfine field rests on the calculated magnetic order, leaves out its orbital and dipolar parts, and isn't given as a value. At Sb in Pd₂MnSb it was 15% too large (Phys. Rev. C 13, OSTI 7362589).", "The isomer shift is against CaSnO₃ or SnO₂, from the density at the nucleus by a straight line that is fitted to the measured shifts of 27 sites. How well it ranks similar crystals hasn't been tested.", "Spin–orbit coupling is left out, which can move the gradients at and beside Sn. In our tests it moved some heavy elements' by next to nothing, and Bi's in Bi₂Se₃ by over half.", "The gradients are those of the magnetic state, whose order, uneven filling of the orbitals or slight distortion can give a site a gradient or an asymmetry that the structure's symmetry forbids.", "The remaining notes are on the crystal's structure and ground state.", "The search of magnetic orders also led to another form, with space group P4/mmm and 11.73 Å³ per atom, which is 5 meV per atom lower.", "r²SCAN can give a metal moments that are too large, or that the real one lacks, and can choose the wrong order."], "structure": {"cell": {"a": 3.87, "c": 7.703}, "sites": [["Fe", "1a", 0, 0, 0], ["Fe", "1b", 0, 0, 0.5], ["Fe", "1c", 0.5, 0.5, 0], ["Fe", "4i", 0, 0.5, 0.2364], ["Sn", "1d", 0.5, 0.5, 0.5], ["N", "2g", 0, 0, 0.2478]], "relaxed_in": "r²SCAN", "starting_structure": "a calculated one, made by putting other elements into a structure from the Materials Project or the Crystallography Open Database and relaxing it with the learned potential PET-OMat"}, "values": {"sites": {"Sn": {"isomer_shift_mm_per_s": 1.95, "quadrupole_splitting_mm_per_s": -0.27, "Vzz_1e21_V_per_m2": 3.21, "asymmetry": 0, "Vzz_axis": "along c", "contact_hyperfine_field_T": null}}}, "ground_state": {"method": "r²SCAN", "program": "dft", "energy_above_hull_meV_per_atom": 94, "magnetic_order": "ferromagnetic"}, "notes_on_the_results": {"notes": ["At Sn the calculation gives a contact hyperfine field of +167.0 T, counted as positive along the crystal's net spin moment.", "By Löwdin's projections, Sn's valence shell holds 1.59 s and 3.17 p electrons, of which the p orbital along the axis of Vzz holds 1.06 electrons, and the two across it 1.05 each on average. These counts move charge from anions to cations, so they compare only between sites with like neighbours, and to about 0.03 electron. In our tests an imbalance of under 0.2 electron followed the gradient poorly. In a few test crystals an s electron was worth about +3.6 mm/s of shift, and a p electron −0.4."]}, "run_times": {"this_property": ["r²SCAN single point with electric field gradients, 2 runs (10 atoms, spin-polarised): 52 s (1,620 k-points) and 84 s (3,388 k-points) on 16 vCPUs (AMD EPYC).", "r²SCAN single point (10 atoms, 810 k-points, spin-polarised): 40 s on 16 vCPUs (AMD EPYC).", "Together these used 47 vCPU-minutes."]}}